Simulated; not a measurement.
{"formula": "K2Te2", "space_group": "P6_3/mmc", "property": "infrared spectrum", "method": {"name": "r²SCAN+rVV10, from the harmonic vibrations at Γ and the Born charges, with the response to a field in r²SCAN", "program": "dft", "known_error": "In our tests of r²SCAN on 200 measured infrared and Raman lines of 41 crystals, half of the frequencies were within 1.6% and nine in ten within 7%, soft ones worst, but no intensity was compared with a measurement."}, "notes": ["By symmetry, the optical modes are A1g + E1g + 2E2g, seen in Raman spectra alone; 2A2u + 2E1u, seen in infrared spectra alone; and 2B1g + 2B2u + 2E2u, seen in neither.", "Only a few kinds of bond are examined in naming a mode's motion, so it may also stretch others.", "The lines are at their harmonic, transverse frequencies. Stability away from Γ wasn't calculated. Intensities are areas, averaged over directions and for a mole of the formula as it's written. A relative one has the largest as 100, and is null where symmetry forbids the line. Brackets give the direction of the field that is absorbed. Only the main shares of the kinetic energy are given.", "The values leave out spin–orbit coupling.", "The remaining notes are on the crystal's structure and ground state.", "A real form can lie above another if it is made at high pressure or temperature. DFT can also misrank two forms, as r²SCAN puts rutile above anatase, and hcp Co above bcc.", "Without spin–orbit coupling, a narrow gap in r²SCAN+rVV10 of a compound of Sb, Te, Hg or Tl can be too wide as well as too narrow.", "With spin–orbit coupling a gap in r²SCAN+rVV10 is usually too narrow, so it needn't be nearer the real one than the gap without."], "values": {"infrared_active_lines": 4, "strongest_line_cm-1": 132, "its_intensity_km_per_mol": 90.6, "total_intensity_km_per_mol": 224, "highest_polar_longitudinal_frequency_cm-1": 149, "lines": [{"frequency_cm-1": 35, "symmetry": "E2g", "relative_intensity": null, "raman_active": true, "kinetic_energy": "Te 87%", "motion": "shifts Te₂ groups"}, {"frequency_cm-1": 45, "symmetry": "E2u", "relative_intensity": null, "raman_active": false, "kinetic_energy": "Te 82%, K 18%", "motion": "turns Te₂ groups"}, {"frequency_cm-1": 45, "symmetry": "B1g", "relative_intensity": null, "raman_active": false, "kinetic_energy": "Te 86%", "motion": "shifts Te₂ groups"}, {"frequency_cm-1": 60, "symmetry": "E1g", "relative_intensity": null, "raman_active": true, "kinetic_energy": "Te 100%", "motion": "turns Te₂ groups"}, {"frequency_cm-1": 82, "symmetry": "A2u (∥ c)", "relative_intensity": 78, "raman_active": false, "kinetic_energy": "K 77%, Te 23%"}, {"frequency_cm-1": 100, "symmetry": "B1g", "relative_intensity": null, "raman_active": false, "kinetic_energy": "K 86%"}, {"frequency_cm-1": 104, "symmetry": "B2u", "relative_intensity": null, "raman_active": false, "kinetic_energy": "K 100%"}, {"frequency_cm-1": 107, "symmetry": "A2u (∥ c)", "relative_intensity": 0, "raman_active": false, "kinetic_energy": "K 100%"}, {"frequency_cm-1": 113, "symmetry": "E1u (⊥ c)", "relative_intensity": 69, "raman_active": false, "kinetic_energy": "K 92%"}, {"frequency_cm-1": 116, "symmetry": "E2u", "relative_intensity": null, "raman_active": false, "kinetic_energy": "K 82%, Te 18%"}, {"frequency_cm-1": 132, "symmetry": "E1u (⊥ c)", "relative_intensity": 100, "raman_active": false, "kinetic_energy": "K 85%, Te 15%"}, {"frequency_cm-1": 132, "symmetry": "E2g", "relative_intensity": null, "raman_active": true, "kinetic_energy": "K 87%"}, {"frequency_cm-1": 173, "symmetry": "B2u", "relative_intensity": null, "raman_active": false, "kinetic_energy": "Te 100%", "motion": "stretches Te–Te"}, {"frequency_cm-1": 175, "symmetry": "A1g", "relative_intensity": null, "raman_active": true, "kinetic_energy": "Te 100%", "motion": "stretches Te–Te"}]}, "structure": {"cell": {"a": 5.557, "c": 12.147}, "sites": [["K", "2a", 0, 0, 0], ["K", "2c", "1/3", "2/3", 0.25], ["Te", "4f", "1/3", "2/3", 0.6342]], "relaxed_in": "r²SCAN+rVV10", "starting_structure": "a calculated one from the Materials Project"}, "ground_state": {"method": "r²SCAN+rVV10", "program": "dft", "energy_above_hull_meV_per_atom": 17, "magnetic_order": "none"}, "notes_on_the_results": {"notes": ["The Born charges, as means over directions and each element's atoms, are 1.07 for K and −1.07 for Te.", "The remaining notes are on the crystal's structure and ground state.", "The crystal lies 17 meV per atom above another structure of this formula, one built by analogy with a form of RbTe, in space group Pbam."]}, "run_times": {"this_property": ["r²SCAN+rVV10 finite-difference Γ-point phonons with their ground state (8 atoms, 108 k-points): 43 s on 16 vCPUs (Intel Xeon).", "r²SCAN DFPT permittivity and Born charges with their ground state (8 atoms, 108 k-points, further k-points of its own for the field's response): 17 s on 16 vCPUs (AMD EPYC).", "Together these used 16 vCPU-minutes."]}}